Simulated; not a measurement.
{"formula": "TiNi", "space_group": "Pm-3m", "property": "the elastic constants, and the bulk, shear and Young's moduli", "method": {"name": "small strains, starting from the crystal as relaxed in BEEF-vdW", "program": "VASP 6.6.1", "run_in": "BEEF-vdW", "as_run": ["VASP strained the relaxed crystal, in BEEF-vdW."], "in_general": "The cell is strained slightly along each independent direction, its atoms are relaxed, and the elastic constants are read from the stresses, in the ground state's own method and magnetic order. The moduli are Hill's means for a dense polycrystal at 0 K. They say how a perfect crystal gives at first, and nothing of when it yields or breaks. Our DFT code, VASP or ABINIT gives the forces and stresses, and our own scripts fit the constants to them. Outside our DFT code they also relax the atoms, and they correct VASP's stress for its cutoff."}, "notes": ["VASP strained the relaxed crystal, in BEEF-vdW."], "caution": "Some of these results are doubtful; see the notes after them.", "structure": {"cell": {"a": 3.019}, "sites": [["Ti", "1a", 0, 0, 0], ["Ni", "1b", 0.5, 0.5, 0.5]], "relaxed_in": "BEEF-vdW", "starting_structure": "a calculated one from the Materials Project"}, "values": {"bulk_modulus_in_GPa": 155, "shear_modulus_in_GPa": 28, "Young's_modulus_in_GPa": 79}, "notes_on_the_results": {"notes": ["Elastic constants in GPa (atoms relaxed under strains of about 2%): C₁₁ = 171, C₁₂ = 147, C₄₄ = 48.2.", "A polycrystal, by Hill's mean: bulk modulus 155 GPa, shear modulus 27.9 GPa, Young's modulus 78.9 GPa, Poisson's ratio 0.42. The crystal is so anisotropic that the mean is only a rough guide, since Reuss's and Voigt's bounds put the shear modulus between 22.0 and 33.7 GPa."]}, "run_times": {"this_calculation": ["The learned potential PET-OMat, finite-difference Hessian to precondition DFT's relaxation, 2 runs (2 atoms): 1 s each on 4 vCPUs (AMD EPYC).", "VASP, BEEF-vdW relaxation in a fixed cell for the elastic constants, 2 runs (2 atoms, 27×27×27 k-mesh, 1 step): 1.9 to 3.9 min each on 16 vCPUs.", "Together these used 93 vCPU-minutes."]}}